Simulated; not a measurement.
{"layers_of": "F", "formula": "F", "series": "Only the coverage changes.", "face": "γ-TiAl(110)", "about": "Part of a network of reactions for the thermal atomic layer deposition of TiAl on itself. The slab was cut from the crystal at rev-vdW-DF2's lattice (a = 2.808, c = 4.064 Å), and is 8.4 Å thick, with its lowest 57% of atoms held and Al outermost. Its indices are those of the usual four-atom cell, whose a is √2 times that one. In rev-vdW-DF2 it had the lowest surface energy, by only 1 to 3%, of 8 endings of 5 low-index faces that aren't polar, each in its smallest cell, at chemical potentials midway between those of the film's equilibria with its two neighbouring solids. In rev-vdW-DF2's tests of this slab with Cl, CO and an adatom, a finer k-mesh than the energies' moved an energy of adsorption by up to 0.02 eV (1.3%), a wider cell (where the site was the same) by 0.02 eV (1.4%), and more held layers by 0.09 eV (6.0%), where the percentages are of those energies' mean size. The film is taken to be this form of the crystal, though it may grow in another, or be amorphous. The clean slab has no moment in rev-vdW-DF2, but r²SCAN+rVV10 has a magnetic state that is 5 meV an atom lower, which isn't used.", "method": "Plane-wave PAW DFT in our DFT code. rev-vdW-DF2 made the structures and vibrations, from starts that learned potentials proposed, and r²SCAN+rVV10, optB88-vdW and RPBE are single points on those structures. optB88-vdW is close kin to rev-vdW-DF2, so their agreement shows little. RPBE has no dispersion, so it binds large fragments too weakly, to the slab and to each other. A star marks what is adsorbed. Energies are electronic, with no zero-point energy unless they say so. PET-MAD ran with D3 dispersion. The slab is Al48Ti36, with its lowest 48 atoms held, in a cell of 1.37 nm² by 25 Å, with a dipole correction. Its k-mesh is 2×2 shifted for structures and 3×3 for energies, which are extrapolated from a Gaussian smearing of 0.2 eV. Each energy had a search for lower electronic states. rev-vdW-DF2's also tested for a magnet, and the other methods have spin only where it found one. Each layer is the lowest that was found with every copy whole and touching the slab, and with no atom of the slab over about 1.8 Å from its site. It has to repeat with the cell, so an order that doesn't fit is missed. Copies may not come within bonding distance, of about 1.25 single bonds, except by metal, Si or B atoms, or as bare P. Nothing here tests a layer against breaking up, or against a compound of the film.", "known_errors": ["Against 9 binding energies of H, O and small molecules on Ru, Rh and Ir, derived from measurements, the mean absolute error was 0.33 eV (29% of the mean size) in rev-vdW-DF2, 0.49 (43%) in r²SCAN+rVV10, 0.33 (29%) in optB88-vdW and 0.29 (25%) in RPBE. In rev-vdW-DF2, all of them were too strong. RPBE's error is mostly that of NH₃ and two alkanes, which it binds too weakly or not at all. In rev-vdW-DF2, 7 differences between them of over 0.2 eV (0.61 on average) were 25% off, and 100% had the right sign. So rev-vdW-DF2 missed our pass mark (0.2 eV and 25%, with differences under 50% off and 85% right in sign). Trends between faces are barely tested. No measured case had a halogen, a precursor or a large ligand, or was on Mo or a compound.", "Against the 7 densest layers seen in vacuum on Ru and Rh, the mean absolute error was 0.10 of a layer (17% of the mean size) in rev-vdW-DF2, 0.14 (23%) in r²SCAN+rVV10, 0.10 (17%) in optB88-vdW and 0.08 (14%) in RPBE. Ours end where one more molecule binds by under 30 kT, partly at assumed temperatures, and Cl's and Br's were 56% and 31% too dense in rev-vdW-DF2, though slow sticking may limit the measured ones. Against 2 measured falls of binding with coverage on Ru, the mean absolute error was 0.18 eV (41% of the mean size) in rev-vdW-DF2, 0.15 (34%) in r²SCAN+rVV10, 0.18 (40%) in optB88-vdW and 0.07 (16%) in RPBE. So rev-vdW-DF2 met our pass mark (20% in the layers, and 0.2 eV and 50% in the falls). No measured case was of a large ligand, or on Mo or a compound.", "For 42 random fragments and faces, a search twice as long from another seed differed by 0.010 eV a copy on average over 216 counts (4% of their mean change with coverage), and 0.24 at worst, where no atom of the slab had moved by over 0.8 Å. Where one had, it was 0.037 eV a copy on average over 69 counts (11% of their mean change with coverage), and 0.23 at worst.", "In 54 random cases with no spin in the narrower cells, VASP's r²SCAN+rVV10 gave the changes in a copy's mean energy with coverage within 0.011 eV of this program's on average (2.4% of their mean size), and 0.05 eV at worst."], "search": "At each count the learned potential PET-MAD began 64 to 112 relaxations, of ordered and random arrangements and of changes to the lowest. Another learned potential also ranked the lowest, with short anneals. DFT relaxed up to 4 of each count, and a lower one may exist.", "reaction": "½ F2(g) → F*", "how_to_read": "A further copy's energy is the mean for those added since the row before. Structures have z from the clean slab's highest atom. Only the last listed copy vibrates, with everything else still, and it needn't be a typical one.", "clean_face_in_rev-vdW-DF2": {"sides_Å": [[12.19, 0.0], [-4.06, 11.23]], "repeats_of_its_smallest_cell": 12, "work_function_eV": 4.29, "highest_atoms_Å": "Ti 6.10 0.00 -1.32; Ti 2.03 0.00 -1.32; Ti 10.16 0.00 -1.32; Ti 6.09 2.81 -1.32; Ti 2.03 2.81 -1.32; Ti 10.16 2.81 -1.32; Ti 6.09 5.62 -1.32; Ti 2.03 5.62 -1.32; Ti -2.03 5.62 -1.32; Ti 6.09 8.43 -1.32; Ti 2.03 8.43 -1.32; Ti -2.03 8.42 -1.32; Al 8.13 1.40 0.00; Al 4.06 1.40 0.00; Al 0.00 1.40 0.00; Al 8.13 4.21 0.00; Al 4.06 4.21 0.00; Al 0.00 4.21 0.00; Al 8.13 7.02 0.00; Al 4.06 7.02 0.00; Al 0.00 7.02 0.00; Al 8.13 9.83 0.00; Al 4.06 9.83 0.00; Al 0.00 9.83 0.00"}, "layers": [{"copies": 1, "per_nm²": 0.7, "each_further_copy_eV": {"rev-vdW-DF2": -4.18, "r²SCAN+rVV10": -4.32, "optB88-vdW": -4.25, "RPBE": -3.87, "range": "0.45 eV, 11% of their mean size (0.14 eV without RPBE)", "signs": "agree"}, "in_rev-vdW-DF2": {"copies_by_their_bonds": {"F to 2 Al": 1}, "bonds_to_the_slab_Å": {"F–Al": "1.89"}, "mean_bader_charge_e": -1.0, "work_function_eV": 4.32, "largest_move_of_a_slab_atom_Å": 0.1, "the_last_copy's_wavenumbers_cm-1": "116 245 336", "structure_Å": "F 12.19 0.00 1.26"}}, {"copies": 6, "per_nm²": 4.4, "each_further_copy_eV": {"rev-vdW-DF2": -4.43, "r²SCAN+rVV10": -4.64, "optB88-vdW": -4.53, "RPBE": -4.05, "range": "0.59 eV, 13% of their mean size (0.21 eV without RPBE)", "signs": "agree"}, "mean_of_all_copies_eV": {"rev-vdW-DF2": -4.39, "r²SCAN+rVV10": -4.59, "optB88-vdW": -4.48, "RPBE": -4.02}, "in_rev-vdW-DF2": {"copies_by_their_bonds": {"F to 2 Al": 4, "F to 1 Al and 2 Ti": 2}, "bonds_to_the_slab_Å": {"F–Al": "1.83 to 1.96", "F–Ti": "2.16 to 2.22"}, "to_the_nearest_other_copy_Å": "2.57 to 2.92", "mean_bader_charge_e": -0.94, "work_function_eV": 4.32, "largest_move_of_a_slab_atom_Å": 0.71, "the_last_copy_is_bonded": "F to 2 Al", "the_last_copy's_wavenumbers_cm-1": "169 248 378", "structure_Å": "F 4.35 5.74 1.48; F 2.76 1.46 0.25; F 4.55 2.80 1.63; F 2.76 4.13 0.25; F 0.28 2.81 1.09; F 0.29 11.09 1.47"}}, {"copies": 9, "per_nm²": 6.6, "mean_of_all_copies_eV": {"rev-vdW-DF2": -4.4, "r²SCAN+rVV10": -4.59, "optB88-vdW": -4.49, "RPBE": -4.08}, "in_rev-vdW-DF2": {"copies_by_their_bonds": {"F to 2 Al": 6, "F to 1 Al and 2 Ti": 2, "F to 1 Al": 1}, "bonds_to_the_slab_Å": {"F–Al": "1.68 to 1.99", "F–Ti": "2.15 to 2.21"}, "to_the_nearest_other_copy_Å": "2.58 to 2.80", "mean_bader_charge_e": -0.93, "work_function_eV": 4.82, "largest_move_of_a_slab_atom_Å": 1.62, "the_last_copy_is_bonded": "F to 2 Al", "the_last_copy's_wavenumbers_cm-1": "152 318 370", "structure_Å": "F -4.09 11.22 1.47; F 1.55 4.09 0.20; F 5.71 4.86 2.57; F 4.40 2.88 1.38; F 2.52 1.50 0.18; F 0.11 11.21 1.44; F -0.14 5.61 1.44; F 0.03 8.40 1.43; F -0.22 2.72 1.60"}}, {"copies": 12, "per_nm²": 8.8, "mean_of_all_copies_eV": {"rev-vdW-DF2": -4.37, "r²SCAN+rVV10": -4.58, "optB88-vdW": -4.47, "RPBE": -4.0}, "in_rev-vdW-DF2": {"copies_by_their_bonds": {"F to 2 Al": 6, "F to 1 Al and 2 Ti": 5, "F to 1 Al": 1}, "bonds_to_the_slab_Å": {"F–Al": "1.69 to 1.92", "F–Ti": "2.14 to 2.27"}, "to_the_nearest_other_copy_Å": "2.52 to 2.82", "mean_bader_charge_e": -0.92, "work_function_eV": 4.75, "largest_move_of_a_slab_atom_Å": 0.89, "the_last_copy_is_bonded": "F to 1 Al and 2 Ti", "the_last_copy's_wavenumbers_cm-1": "213 267 399", "structure_Å": "F 0.00 5.93 1.32; F -0.39 3.14 1.34; F 2.76 7.02 0.22; F 8.35 5.78 1.46; F 8.69 2.87 1.55; F 4.41 5.36 1.26; F 1.26 1.52 0.32; F 2.87 9.83 0.37; F 4.60 8.35 1.60; F 6.83 4.13 0.23; F 7.57 11.88 2.26; F 6.92 1.36 0.41"}}, {"copies": 15, "per_nm²": 11.0, "mean_of_all_copies_eV": {"rev-vdW-DF2": -4.42, "r²SCAN+rVV10": -4.64, "optB88-vdW": -4.52, "RPBE": -4.04}, "in_rev-vdW-DF2": {"copies_by_their_bonds": {"F to 2 Al": 9, "F to 1 Al and 2 Ti": 6}, "bonds_to_the_slab_Å": {"F–Al": "1.81 to 1.94", "F–Ti": "2.16 to 2.28"}, "to_the_nearest_other_copy_Å": "2.54 to 2.75", "mean_bader_charge_e": -0.92, "work_function_eV": 4.6, "largest_move_of_a_slab_atom_Å": 0.8, "the_last_copy_is_bonded": "F to 1 Al and 2 Ti", "the_last_copy's_wavenumbers_cm-1": "233 288 394", "structure_Å": "F 7.85 5.53 1.52; F 8.14 2.80 1.49; F -0.51 2.97 1.60; F -0.29 5.97 1.24; F 1.32 4.28 0.23; F 7.62 8.41 1.62; F 8.41 0.04 1.56; F 1.18 1.47 0.30; F 11.61 0.07 1.63; F 4.38 5.35 1.47; F 4.55 8.32 1.57; F -2.85 9.92 0.35; F 2.74 6.92 0.32; F 2.76 9.69 0.32; F -2.75 7.13 0.29"}}, {"copies": 18, "per_nm²": 13.1, "mean_of_all_copies_eV": {"rev-vdW-DF2": -4.42, "r²SCAN+rVV10": -4.65, "optB88-vdW": -4.52, "RPBE": -4.05}, "in_rev-vdW-DF2": {"copies_by_their_bonds": {"F to 2 Al": 12, "F to 1 Al and 2 Ti": 6}, "bonds_to_the_slab_Å": {"F–Al": "1.82 to 1.96", "F–Ti": "2.16 to 2.32"}, "to_the_nearest_other_copy_Å": "2.48 to 2.70", "mean_bader_charge_e": -0.92, "work_function_eV": 4.66, "largest_move_of_a_slab_atom_Å": 1.02, "the_last_copy_is_bonded": "F to 2 Al", "the_last_copy's_wavenumbers_cm-1": "92 317 385", "structure_Å": "F 4.26 8.61 1.58; F 4.13 2.45 1.52; F -2.72 9.86 0.24; F 0.08 5.73 1.20; F 8.20 2.50 1.54; F 4.47 5.73 1.64; F 9.44 7.10 0.31; F 1.46 1.46 0.19; F 2.88 4.21 0.30; F 6.13 3.89 1.97; F 7.70 8.55 1.67; F 11.86 0.14 1.61; F 7.77 5.73 1.66; F -0.24 3.06 1.26; F 9.36 4.34 0.28; F -0.22 8.41 1.20; F 2.72 6.91 0.30; F -0.34 11.11 1.14"}}, {"copies": 21, "per_nm²": 15.3, "mean_of_all_copies_eV": {"rev-vdW-DF2": -4.42, "r²SCAN+rVV10": -4.66, "optB88-vdW": -4.52, "RPBE": -4.02}, "in_rev-vdW-DF2": {"copies_by_their_bonds": {"F to 2 Al": 13, "F to 1 Al and 2 Ti": 8}, "bonds_to_the_slab_Å": {"F–Al": "1.77 to 1.94", "F–Ti": "2.14 to 2.30"}, "to_the_nearest_other_copy_Å": "2.40 to 2.74", "work_function_eV": 4.75, "largest_move_of_a_slab_atom_Å": 1.19, "the_last_copy_is_bonded": "F to 1 Al and 2 Ti", "the_last_copy's_wavenumbers_cm-1": "259 288 428", "structure_Å": "F 9.30 7.05 0.23; F 6.00 6.74 1.96; F 8.13 5.52 1.80; F -0.11 -0.06 1.78; F 4.26 8.43 1.69; F 10.28 4.38 0.22; F 10.26 1.57 1.97; F 5.98 3.78 2.05; F 4.35 11.11 1.77; F 0.00 5.94 1.15; F 1.28 1.42 0.25; F 3.96 5.28 1.50; F 2.78 9.84 0.24; F 2.81 7.00 0.21; F 3.69 2.43 1.40; F 7.05 1.35 0.18; F -0.05 3.12 1.49; F 8.34 2.93 1.52; F 1.81 4.28 0.19; F 7.80 8.51 1.72; F -2.77 9.80 0.25"}}, {"copies": 24, "per_nm²": 17.5, "mean_of_all_copies_eV": {"rev-vdW-DF2": -4.42, "r²SCAN+rVV10": -4.67, "optB88-vdW": -4.53, "RPBE": -4.04}, "in_rev-vdW-DF2": {"copies_by_their_bonds": {"F to 2 Al": 16, "F to 1 Al and 2 Ti": 8}, "bonds_to_the_slab_Å": {"F–Al": "1.78 to 1.97", "F–Ti": "2.12 to 2.27"}, "to_the_nearest_other_copy_Å": "2.43 to 2.65", "copies_under_a_slab_atom": 2, "mean_bader_charge_e": -0.91, "work_function_eV": 4.82, "largest_move_of_a_slab_atom_Å": 1.27, "the_last_copy_is_bonded": "F to 2 Al", "the_last_copy's_wavenumbers_cm-1": "239 393 413", "structure_Å": "F 6.87 1.32 0.06; F 6.32 9.86 2.07; F 10.08 1.47 2.08; F 3.96 8.51 1.64; F 8.13 2.81 1.56; F -0.01 11.21 1.26; F 0.17 0.18 1.63; F 6.17 4.14 2.08; F 5.87 6.99 2.07; F 2.61 7.01 0.21; F 9.38 4.30 0.06; F 3.86 2.71 1.77; F 0.00 8.42 1.24; F 8.23 8.34 1.64; F 0.20 2.91 1.77; F -2.61 9.84 0.21; F 2.20 1.42 0.15; F 8.17 5.73 1.73; F 3.89 5.43 1.63; F 0.01 5.64 1.26; F -1.96 7.01 0.22; F 1.86 4.19 0.15; F 1.96 9.84 0.22; F 8.08 -0.11 1.73"}}, {"copies": 29, "per_nm²": 21.2, "mean_of_all_copies_eV": {"rev-vdW-DF2": -4.41, "r²SCAN+rVV10": -4.67, "optB88-vdW": -4.52, "RPBE": -4.0}, "in_rev-vdW-DF2": {"copies_by_their_bonds": {"F to 2 Al": 15, "F to 1 Al and 2 Ti": 8, "F to 2 Al and 1 Ti": 5, "F to 1 Al": 1}, "bonds_to_the_slab_Å": {"F–Al": "1.67 to 2.02", "F–Ti": "2.10 to 2.51"}, "to_the_nearest_other_copy_Å": "2.26 to 2.69", "copies_under_a_slab_atom": 10, "mean_bader_charge_e": -0.9, "work_function_eV": 4.98, "largest_move_of_a_slab_atom_Å": 1.58, "the_last_copy_is_bonded": "F to 2 Al", "the_last_copy's_wavenumbers_cm-1": "205 339 461", "structure_Å": "F 10.27 4.25 0.25; F 12.34 2.95 1.19; F 0.06 0.19 1.73; F 2.49 4.17 0.41; F 0.04 5.76 1.28; F 2.46 1.34 0.31; F 3.17 2.77 2.42; F 3.61 5.70 2.30; F 7.99 2.90 1.75; F -2.90 9.92 0.13; F 4.56 2.67 0.51; F -0.90 10.73 1.81; F 6.11 9.89 1.99; F 2.78 6.92 0.25; F 9.19 6.81 0.12; F 8.12 0.07 1.73; F 7.98 5.54 1.90; F 4.64 5.31 0.25; F -1.21 8.23 0.83; F 5.07 1.10 2.72; F 4.84 0.09 0.34; F 5.65 4.09 2.20; F 1.03 8.59 0.72; F 6.86 1.47 0.07; F 3.91 8.53 1.90; F 8.10 8.42 1.74; F 5.93 6.91 2.03; F 2.93 9.91 0.02; F 10.13 1.72 1.95"}}, {"copies": 32, "per_nm²": 23.4, "mean_of_all_copies_eV": {"rev-vdW-DF2": -4.44, "r²SCAN+rVV10": -4.7, "optB88-vdW": -4.56, "RPBE": -4.03}, "in_rev-vdW-DF2": {"copies_by_their_bonds": {"F to 2 Al": 16, "F to 1 Al and 2 Ti": 7, "F to 2 Al and 1 Ti": 6, "F to 1 Al": 2, "F to 2 Al and 2 Ti": 1}, "bonds_to_the_slab_Å": {"F–Al": "1.67 to 2.30", "F–Ti": "2.11 to 2.46"}, "to_the_nearest_other_copy_Å": "2.29 to 2.79", "copies_under_a_slab_atom": 11, "mean_bader_charge_e": -0.89, "work_function_eV": 5.15, "largest_move_of_a_slab_atom_Å": 1.63, "the_last_copy_is_bonded": "F to 1 Al and 2 Ti", "the_last_copy's_wavenumbers_cm-1": "250 291 349", "structure_Å": "F 0.27 5.72 1.54; F 2.67 6.95 0.27; F 0.81 8.46 0.55; F 2.48 4.17 0.31; F -1.20 8.16 1.61; F 0.02 2.94 1.54; F 3.25 5.64 2.37; F 10.06 4.39 2.02; F 9.10 7.12 0.03; F 3.54 8.40 2.38; F 2.95 2.64 2.33; F 4.63 5.45 0.42; F 2.71 9.85 0.31; F 7.93 5.63 1.65; F -1.12 10.80 1.97; F 4.66 8.39 0.31; F 9.90 1.42 2.09; F 2.37 1.30 0.25; F 7.94 8.46 1.90; F 4.51 2.63 0.53; F -2.92 9.90 0.25; F 5.76 6.98 2.05; F 5.23 4.06 2.59; F 4.56 -0.08 0.34; F 7.86 2.94 1.94; F 7.71 0.09 2.25; F 5.01 1.01 2.67; F 12.08 0.19 1.79; F 5.82 9.84 2.04; F 6.75 1.36 0.20; F 4.74 11.09 0.20; F 6.76 4.16 -0.01"}}], "denser_layers": "The search stopped at our limit of 24 copies a nm². The last rows may lie past any real saturation.", "lower_structures": ["In rev-vdW-DF2, with 29 in the cell, a start in which one of the slab's atoms left its site ended 1.05 eV a cell lower, so that layer is at best metastable."], "whether_the_methods_agree_on_further_copies": {"margin_eV": 0.05, "on_each_member's_sign": {"agree": 2, "disagree": 0}, "on_each_pair's_order": {"agree": 1, "disagree": 0}}, "doubts": ["Some of these results are doubtful; see the notes after them."], "notes_on_the_results": {"doubts": ["With 9, 12, 18, 21, 24, 29, 32 in the cell, atoms of the slab move by up to 1.6 Å, which the listed structures don't show. So those energies include a lifting of atoms or a rebuilding of the face, which wasn't searched for itself. They can lie several eV a cell above the lowest, so no further copy's energy is listed between such a row and the next."]}, "run_times": ["a search for a fragment's layers with the learned potential PET-MAD (116 atoms): 7,707 s on 16 vCPUs (AMD EPYC).", "anneals by molecular dynamics, and relaxations with a learned potential, and not DFT, 10 runs (85 to 116 atoms): 77 to 121 s each on one shared H100.", "relaxations with a learned potential, and not DFT, 10 runs (85 to 116 atoms): 1 to 3 s each on one shared H100.", "rev-vdW-DF2 relaxation of a slab in our DFT code, 40 runs (84 to 116 atoms): 24 to 203 s each on 16 vCPUs (AMD EPYC, Intel Xeon).", "rev-vdW-DF2 single point on a slab in our DFT code, with a search for lower electronic states, 12 runs (84 to 116 atoms): 22 to 569 s each on 16 vCPUs (AMD EPYC).", "r²SCAN+rVV10 single point on a slab in our DFT code, with a search for lower electronic states, 11 runs (84 to 116 atoms): 85 to 410 s each on 16 vCPUs (AMD EPYC).", "optB88-vdW single point on a slab in our DFT code, with a search for lower electronic states, 11 runs (84 to 116 atoms): 35 to 78 s each on 16 vCPUs (AMD EPYC).", "RPBE single point on a slab in our DFT code, with a search for lower electronic states, 11 runs (84 to 116 atoms): 26 to 73 s each on 16 vCPUs (AMD EPYC).", "rev-vdW-DF2 force constants of an adsorbate by finite differences in our DFT code, 10 runs (85 to 116 atoms): 99 to 135 s each on 16 vCPUs (AMD EPYC)."]}